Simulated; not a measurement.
{"formula": "GaV4S8", "space_group": "F-43m", "property": "surface energy and work function", "of": {"face": "(1 1 1)", "terminations": ["V, with 3 S at 1.07 Å beneath it as cut", "Ga, with S at 0.64 Å beneath it as cut"]}, "method": {"name": "r²SCAN on a slab", "program": "dft", "known_error": "In our r²SCAN tests on four faces of Fe and Ni, work functions were 0.25 to 1.0 eV too low, and Fe's mean surface energy matched measurement; other magnets' are untested."}, "notes": ["Those differ slightly, which adds to the error of any difference between the runs, and can by itself fail a check.", "The surface stress is rough: in our test on one face of a metal, it went from 0.8 to 1.9 N/m with the mesh and the thickness.", "The moments are sizes, for each element's outermost atoms, however deep those lie. Each is within a sphere whose radius is about 0.4 of its atom's shortest bond, so a change in that bond at the face changes the value by that alone.", "The cut breaks 7.4 V–S (2.54 Å) and 2.5 Ga–S (2.28 Å) bonds per nm², for the two new faces together.", "The slab's two sides differ, so its energy and stress are their means, and any pair of numbers is in the order of the terminations.", "The slab is bare and stoichiometric. A learned potential (PET-OMat) chose its cut and starting positions, from which r²SCAN relaxed it, with its middle held. A reconstruction may have been missed, and no other thickness was tried.", "The remaining notes are on the crystal's structure and ground state.", "Without a U, r²SCAN can turn an insulating sulfide or selenide with moments into a metal, as r²SCAN did GaV₄S₈ in our tests, though most such metals had no gap in HSE06 either.", "r²SCAN can give a metal moments that are too large, or that the real one lacks, and can choose the wrong order."], "caution": "Some of these results are doubtful; see the notes after them.", "values": {"mean_surface_energy_J_per_m2": 0.69, "work_function_eV": [4.23, 5.38], "mean_tensile_surface_stress_averaged_over_directions_N_per_m": -0.6, "outer_atoms_move_out_from_slab_middle_A": [{"V": -0.36}, {"Ga": -0.86}], "moment_within_spheres_of_topmost_atoms_μB": [{"V": 1.31}, {"V": 1.41}], "their_moment_within_spheres_in_the_crystal_μB": [{"V": 1.15}, {"V": 1.15}]}, "structure": {"cell": {"a": 9.703}, "sites": [["Ga", "4a", 0, 0, 0], ["V", "16e", 0.3938, 0.3938, 0.3938], ["S", "16e", 0.1357, 0.1357, 0.1357], ["S", "16e", 0.6284, 0.6284, 0.6284]], "relaxed_in": "r²SCAN", "starting_structure": "a measured one from the Crystallography Open Database", "slab": {"atoms": 26, "thickness_A": 11.2, "surface_cell": {"a": 6.86, "b": 6.86, "gamma": 120.0}}}, "ground_state": {"method": "r²SCAN", "program": "dft", "energy_above_hull_meV_per_atom": 0, "magnetic_order": "ferromagnetic"}, "notes_on_the_results": {"notes": ["The slab was started in the crystal's magnetic order, and no other was tried, but the spins of some V atoms near a face turned over.", "The remaining notes are on the crystal's structure and ground state.", "The V ions lie on a symmetry axis and, by a rough count from the net moment, may have their d level partly filled, and no run started from a Jahn–Teller distortion that alternates from ion to ion. So r²SCAN could have missed a gap that needs such a distortion, or an order of the orbitals or charges."]}, "run_times": {"this_property": ["The learned potential PET-OMat, first guess at the structure, which DFT may not use (13 atoms): 12 s on 4 vCPUs (AMD EPYC).", "The learned potential PET-OMat, screening and relaxations of candidate slabs, 3 runs (at most 96 atoms): from 65 s (1 face) to 2.8 min (8 faces) on 16 vCPUs, summing to 5.4 min.", "r²SCAN relaxation in a fixed cell (39 atoms, 36 k-points, spin-polarised, cell with vacuum, 6 steps): 58 s on 16 vCPUs (AMD EPYC).", "r²SCAN single point, 6 runs (spin-polarised): from 45 s (39 atoms, 64 k-points, cell with vacuum) to 2.5 min (13 atoms, 912 k-points) on 16 vCPUs (AMD EPYC), summing to 8.6 min.", "r²SCAN relaxation in a fixed cell, 2 runs (spin-polarised, cell with vacuum): 2.8 min (26 atoms, 36 k-points, 5 steps) and 29 min (39 atoms, 24 k-points, 9 steps) on 16 vCPUs (AMD EPYC).", "Together these used 12 vCPU-hours.", "These runs were for 3 cuts of its faces together."]}}